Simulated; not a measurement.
{"formula": "Cu4GaSn", "space_group": "Cmcm", "property": "Bader charges", "method": {"name": "r²SCAN, with Bader's analysis of the density", "program": "our DFT code", "known_error": "In our tests on over 100 crystals, our DFT code's and VASP's mean charges of an element differed by 0.01 e in the median, and by about 0.3 e at most, in perchlorates, where our DFT code's match a calculation with all the electrons."}, "notes": ["Sites are numbered by element in the order of the structure's list, and are given only where an element's atoms differ by 0.05 e or more.", "A Bader charge is not an oxidation state: in a salt it's usually smaller, and in an alloy it also counts how the atoms share the space.", "Our own script averages the atoms' charges, and gives any maximum of the density on a bond between two like atoms of a non-metal or metalloid to those atoms.", "Electrons between the atoms, as in an electride, count as an atom's unless the density has a maximum there.", "The values leave out spin–orbit coupling.", "The remaining notes are on the crystal's structure and ground state.", "r²SCAN puts grey tin, the reference for Sn, about 0.1 eV per atom too far below white tin, the metal (against the real difference in Mehl et al., arXiv:2010.07168). So a metal's formation energy can be about 0.1 eV too high for each Sn atom, as our fit to measured intermetallics also finds, with a wide scatter. That changes its energy above the hull only where elemental Sn is a competing phase."], "values": {"mean_charges_e": {"Cu": -0.12, "Ga": 0.24, "Sn": 0.24}, "charges_of_unlike_sites_e": {"Cu1": -0.06, "Cu2": -0.1, "Cu3": -0.16}, "mean_basin_volumes_Å3": {"Cu": 12.6, "Ga": 13.8, "Sn": 21.2}}, "structure": {"cell": {"a": 3.784, "b": 17.698, "c": 5.1}, "sites": [["Cu", "4a", 0, 0, 0], ["Cu", "4c", 0, 0.4263, 0.25], ["Cu", "8f", 0, 0.1414, 0.4996], ["Ga", "4c", 0, 0.5723, 0.25], ["Sn", "4c", 0, 0.2731, 0.25]], "relaxed_in": "r²SCAN", "starting_structure": "a calculated one from the Alexandria database"}, "ground_state": {"method": "r²SCAN", "program": "our DFT code", "energy_above_hull_meV_per_atom": 27, "magnetic_order": "none"}, "run_times": {"this_property": ["Our DFT code, r²SCAN single point with Bader charges (12 atoms, 560 k-points): 17 s on 16 vCPUs (AMD EPYC)."]}}